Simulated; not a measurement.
{"series": "A molecule breaks one of a surface atom's bonds (the proton's relay: none; the surface: Si(100)-(2×1), with one F on each dimer atom; the site: 1; the bond: to *Si (a back bond); the atom's end groups: F₃; the atom's bonds to the solid: 1; the earlier steps: 2 × F₂; the atom's replaced neighbours: 1 Ge)", "what_changes": "the etchant", "about": "These values are gathered from the members' own records, and the series may have further members that aren't given here. A pair of members is compared in the methods that have both. The methods disagree on it if two put it in opposite orders, each by more than any stated margin, and it's otherwise too close to tell if one is within that margin. Signs are counted likewise. A percentage is null where the mean size is within the margin. Agreement between methods doesn't show that they're right.", "quantities": [{"quantity": "the reaction energy, in eV", "methods_and_checks": [{"for": ["F₂"], "about": "Plane-wave PAW DFT on slabs in the DFT code, with no zero-point terms. A learned potential proposed the structures, r²SCAN+rVV10 converged them, and any other method is a single point on those. Where 17 saddles from the same search were set against experiments, mostly for small molecules on silicon and metals, r²SCAN+rVV10's energy from the gas was off by 0.38 eV on average (70% of their mean size), and too low in 16. Against seven measured activation energies of eliminations from silanes, halodisilanes and germanes in the gas, r²SCAN+rVV10 with zero-point terms was off by 0.18 eV on average (8%), and missed our mark on the changes between like reactions (0.28 eV off, or about 100% of their mean size). On those molecules ωB97M-V (7%) and CCSD(T) (5%) met our marks. The highest step of one atom's removal didn't predict the measured activation energies of eight whole etches of Si and SiO₂, and missed our mark. Three of those, all by halogens or their atoms, had a stage for which no path to a stable product was found, and the other five were off by 0.8 eV on average (about 80%). RPBE has no dispersion term, so can put a state that dispersion binds, as it does a large adsorbed molecule, far too high. The methods' agreement is therefore also counted without it."}, {"for": ["HF"], "about": "Plane-wave PAW DFT on slabs in the DFT code, with no zero-point terms. A learned potential proposed the structures, r²SCAN+rVV10 converged them, and any other method is a single point on those. Where 17 saddles from the same search were set against experiments, mostly for small molecules on silicon and metals, r²SCAN+rVV10's energy from the gas was off by 0.38 eV on average (70% of their mean size), and too low in 16. Against seven measured activation energies of eliminations from silanes, halodisilanes and germanes in the gas, r²SCAN+rVV10 with zero-point terms was off by 0.18 eV on average (8%), and missed our mark on the changes between like reactions (0.28 eV off, or about 100% of their mean size). On those molecules ωB97M-V (7%) and CCSD(T) (5%) met our marks. The highest step of one atom's removal didn't predict the measured activation energies of eight whole etches of Si and SiO₂, and missed our mark. Three of those, all by halogens or their atoms, had a stage for which no path to a stable product was found, and the other five were off by 0.8 eV on average (about 80%). RPBE has no dispersion term, so can put a state that dispersion binds, as it does a large adsorbed molecule, far too high. The methods' agreement is therefore also counted without it. A value “on a cluster” is a hybrid's on the slab, corrected to the named method on a cluster that is cut from it, and so isn't independent of that hybrid's."}], "members": [{"member": "F₂", "note": "Its own record lists a doubt. A search for the etchant's first reaction there has a record of its own. Earlier steps left its group in a pit, and the value includes the relief of any strain there.", "r²SCAN+rVV10": -7.58, "HSE06-D3(BJ)": -7.47, "rev-vdW-DF2": -7.31, "RPBE": -7.75, "ωB97M-V": -7.6}, {"member": "HF", "note": "Earlier steps left its group in a pit, and the value includes the relief of any strain there.", "r²SCAN+rVV10": -1.32, "CCSD(T) on a cluster": -1.44, "HSE06-D3(BJ)": -1.27, "rev-vdW-DF2": -1.31, "RPBE": -1.99, "ωB97M-V": -1.29}], "agreement": {"margin": 0.03, "all methods but RPBE and CCSD(T) on a cluster": {"on_each_member's_sign": {"agree": 2, "disagree": 0}, "on_each_pair's_order": {"agree": 1, "disagree": 0}}, "all methods": {"on_each_member's_sign": {"agree": 2, "disagree": 0}, "on_each_pair's_order": {"agree": 1, "disagree": 0}}, "HSE06-D3(BJ) against r²SCAN+rVV10": {"on_each_member's_sign": {"agree": 2, "disagree": 0}, "on_each_pair's_order": {"agree": 1, "disagree": 0}, "mean_difference": 0.08, "mean_absolute_difference_as_percent_of_the_mean_size": 1.8, "mean_absolute_difference_in_changes_between_members_as_percent_of_their_mean_size": 1.0}, "rev-vdW-DF2 against r²SCAN+rVV10": {"on_each_member's_sign": {"agree": 2, "disagree": 0}, "on_each_pair's_order": {"agree": 1, "disagree": 0}, "mean_difference": 0.14, "mean_absolute_difference_as_percent_of_the_mean_size": 3.1, "mean_absolute_difference_in_changes_between_members_as_percent_of_their_mean_size": 4.2}, "ωB97M-V against r²SCAN+rVV10": {"on_each_member's_sign": {"agree": 2, "disagree": 0}, "on_each_pair's_order": {"agree": 1, "disagree": 0}, "mean_difference": 0.005, "mean_absolute_difference_as_percent_of_the_mean_size": 0.6, "mean_absolute_difference_in_changes_between_members_as_percent_of_their_mean_size": 0.8}, "RPBE against r²SCAN+rVV10": {"on_each_member's_sign": {"agree": 2, "disagree": 0}, "on_each_pair's_order": {"agree": 1, "disagree": 0}, "mean_difference": -0.42, "mean_absolute_difference_as_percent_of_the_mean_size": 9.4, "mean_absolute_difference_in_changes_between_members_as_percent_of_their_mean_size": 8.0}}}]}